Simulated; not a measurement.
{"formula": "LuScS2Cl2", "space_group": "Pmm2", "property": "electric field gradients and quadrupole couplings", "method": {"name": "r²SCAN+rVV10", "program": "dft", "known_error": "In our tests on 74 crystals, 83 quadrupole couplings of various elements lay typically 10% from the measured ones, and within 25% four times in five, though small ones can be far off."}, "notes": ["The gradients are for atoms at rest. Vzz is the tensor's principal value of largest size. A coupling is the size of eQVzz/h, for the isotope's tabulated quadrupole moment Q (Stone, IAEA, INDC(NDS)-0833, 2021). A site's number counts its element's sites in the structure's order.", "Spin–orbit coupling is left out, which can move the gradients at and beside Lu. In our tests it moved some heavy elements' by next to nothing, and Bi's in Bi₂Se₃ by over half.", "The remaining notes are on the crystal's structure and ground state.", "The gap in r²SCAN+rVV10 is typically 20 to 30% too narrow, by our tests."], "structure": {"cell": {"a": 3.766, "b": 5.176, "c": 7.411}, "sites": [["Lu", "1a", 0, 0, 0], ["Sc", "1d", 0.5, 0.5, 0.29], ["S", "1b", 0, 0.5, 0.0497], ["S", "1c", 0.5, 0, 0.2542], ["Cl", "1b", 0, 0.5, 0.5149], ["Cl", "1c", 0.5, 0, 0.7615]], "relaxed_in": "r²SCAN+rVV10", "starting_structure": "a calculated one from the Open Quantum Materials Database"}, "values": {"sites": {"Lu": {"Vzz_1e21_V_per_m2": -2.27, "asymmetry": 0.45, "isotope": "175Lu", "quadrupole_coupling_size_MHz": 191, "highest_NQR_line_MHz": 40.2}, "Sc": {"Vzz_1e21_V_per_m2": -1.08, "asymmetry": 0.56, "isotope": "45Sc", "quadrupole_coupling_size_MHz": 5.73, "highest_NQR_line_MHz": 1.19}, "S1": {"Vzz_1e21_V_per_m2": 1.11, "asymmetry": 0.55, "isotope": "33S", "quadrupole_coupling_size_MHz": 1.86, "highest_NQR_line_MHz": 0.978}, "S2": {"Vzz_1e21_V_per_m2": 2.94, "asymmetry": 0.18, "isotope": "33S", "quadrupole_coupling_size_MHz": 4.93, "highest_NQR_line_MHz": 2.48}, "Cl1": {"Vzz_1e21_V_per_m2": -5.4, "asymmetry": 0.62, "Vzz_axis": "along b", "isotope": "35Cl", "quadrupole_coupling_size_MHz": 10.7, "highest_NQR_line_MHz": 5.67}, "Cl2": {"Vzz_1e21_V_per_m2": -4.04, "asymmetry": 0.35, "Vzz_axis": "along b", "isotope": "35Cl", "quadrupole_coupling_size_MHz": 7.98, "highest_NQR_line_MHz": 4.07}}}, "ground_state": {"method": "r²SCAN+rVV10", "program": "dft", "energy_above_hull_meV_per_atom": 13, "magnetic_order": "none"}, "notes_on_the_results": {"notes": ["By Löwdin's projections, Cl1's p orbital along the axis of Vzz holds 1.88 electrons, and the two across it 1.79 each on average; Cl2's p orbital along the axis of Vzz holds 1.84 electrons, and the two across it 1.78 each on average. These counts move charge from anions to cations, so they compare only between sites with like neighbours, and to about 0.03 electron. In our tests an imbalance of under 0.2 electron followed the gradient poorly."]}, "run_times": {"this_property": ["r²SCAN+rVV10 single point with electric field gradients (6 atoms, 280 k-points): 36 s on 4 vCPUs (Intel Xeon).", "r²SCAN+rVV10 single point (6 atoms, 280 k-points): 38 s on 4 vCPUs (Intel Xeon).", "Together these used 4.9 vCPU-minutes."]}}